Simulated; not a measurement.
{"formula": "Cs2NpO2(SO4)2", "space_group": "P2_1/c", "property": "orbital make-up of the electronic states", "method": {"name": "r²SCAN+U (U = 1 eV on Np), with Löwdin's projections of the states", "program": "dft", "known_error": "We haven't tested it with a U on an f shell, and without a U another choice of orbitals often changes a share by 10 to 60% of itself, and typically moves a centre by 0.1 eV, or by 0.3 for an early metal's d and 0.7 for a metal's p."}, "notes": ["The DFT code projects the states on free atoms' orbitals, made orthogonal by Löwdin's method, and our own script averages over energy, so counts and shares are approximate.", "A shell's centre is the mean energy of the middle 80% of its filled states, over all its element's atoms, and its marks are the means around their 10% and 90% points. Its count includes its share of the bonds, so a formally empty shell has one too.", "What a shell has below the lowest energy that is counted, as in the 2s bands of N, O and F, is left out, so its count can be short.", "Energies are from the valence-band top, and states are counted down to −12 eV, or −17 for Cs 5p. A shell may have gaps between its marks, so its centre is a mean and needn't be a level. Weight in a distant band can pull a mark far out, and the centre too.", "The U lowers the filled states of the shell that it acts on and raises the empty ones, so these figures depend on its size.", "In reality the 5f states of Np are much changed by spin–orbit coupling and by correlation, which are left out, so their figures are only a rough guide.", "The shares of the highest filled and the lowest empty state are means over any states that are degenerate with them. Those within 0.3 eV can differ, since a flatter band nearby can outweigh that state.", "The rest of the states lies in shells that aren't named, such as most elements' outer s, or in no orbital, as between the atoms. Most metals' empty p shells aren't projected on, so their neighbours' counts and shares take in part of that weight.", "The empty d shell of Cs isn't projected on, so the other atoms' shares take in part of that weight.", "The d shell of Np is wide enough to take in part of the neighbours' states, so its weight in the filled states can be too high.", "These states are calculated without spin–orbit coupling, which would split Cs 5p.", "The remaining notes are on the crystal's structure and ground state.", "The ground state's moments on neptunium are the spins alone, without the orbital moments that spin–orbit coupling brings. The real moments on neptunium, and their order, may be quite different, or they may vanish.", "With spin–orbit coupling a gap in r²SCAN+U is usually too narrow, so it needn't be nearer the real one than the gap without.", "r²SCAN+U can choose the wrong magnetic order, or give one to a crystal that really has none."], "caution": "The crystal's structure or ground state is in some doubt; see the notes after the results.", "values": {"filled_shells": {"Cs 5p": {"electrons_per_atom": 6.0, "centre_eV": -5.69, "lower_mark_eV": -6.2, "upper_mark_eV": -4.8}, "Np 6d": {"electrons_per_atom": 1.7, "centre_eV": -3.89, "lower_mark_eV": -7.2, "upper_mark_eV": -2.2}, "Np 5f": {"electrons_per_atom": 3.7, "centre_eV": -1.58, "lower_mark_eV": -3.5, "upper_mark_eV": -0.1}, "S 3p": {"electrons_per_atom": 1.2, "centre_eV": -5.9, "lower_mark_eV": -6.6, "upper_mark_eV": -3.6}, "O 2p": {"electrons_per_atom": 4.7, "centre_eV": -2.66, "lower_mark_eV": -6.4, "upper_mark_eV": -0.3}}, "shares_within_0.3_eV_of_the_valence_band_top_percent": {"O 2p": 83, "Np 5f": 15, "the rest": 2}, "shares_within_0.3_eV_of_the_conduction_band_bottom_percent": {"Np 5f": 87, "O 2p": 10, "Np 6d": 1, "the rest": 2}, "shares_of_the_highest_filled_state_percent": {"O 2p": 80, "Np 5f": 18, "the rest": 1}, "shares_of_the_lowest_empty_state_percent": {"Np 5f": 90, "O 2p": 7, "Np 6d": 1, "the rest": 1}, "other_spins_edge_below_the_valence_band_top_eV": 0.04, "other_spins_edge_above_the_conduction_band_bottom_eV": 0.4, "top_and_bottom_have_opposite_spins": false}, "structure": {"cell": {"a": 10.8, "b": 9.041, "c": 13.041, "beta": 120.97}, "sites": [["Cs", "4e", 0.2117, 0.0991, 0.4312], ["Cs", "4e", 0.2696, 0.5756, 0.3007], ["Np", "4e", 0.2811, 0.0086, 0.1409], ["S", "4e", 0.0239, 0.7447, 0.4389], ["S", "4e", 0.4849, 0.6869, 0.1402], ["O", "4e", 0.0195, 0.2022, 0.6804], ["O", "4e", 0.0938, 0.6439, 0.0318], ["O", "4e", 0.1058, 0.1877, 0.058], ["O", "4e", 0.1232, 0.6133, 0.4666], ["O", "4e", 0.202, 0.5675, 0.7178], ["O", "4e", 0.3596, 0.0838, 0.0622], ["O", "4e", 0.3587, 0.2242, 0.2823], ["O", "4e", 0.4003, 0.7141, 0.6735], ["O", "4e", 0.4346, 0.6978, 0.014], ["O", "4e", 0.4727, 0.5335, 0.1768]], "relaxed_in": "r²SCAN+U (U = 1 eV on Np)", "starting_structure": "a calculated one from the Materials Project"}, "ground_state": {"method": "r²SCAN+U", "program": "dft", "energy_above_hull_meV_per_atom": 0, "magnetic_order": "ferromagnetic", "kind_of_order_is_decided_in_this_method": false}, "notes_on_the_results": {"notes": ["The highest energy at which Cs 5p holds most of the states is −5.43 eV, with no empty range between that and the next filled states.", "The remaining notes are on the crystal's structure and ground state.", "The magnetic order is undecided, since the lowest states are too close to rank with confidence.", "The electrons with a U may settle in several states, and this is the lowest that a search found in this cell.", "The ground state's band edges weren't searched for again with spin–orbit coupling, so its gap with that may be too wide."]}, "run_times": {"this_property": ["r²SCAN+U single point with density of states (60 atoms, 3×3×3 k-mesh, 180-point k-mesh for the density of states, spin-polarised): 11 min on 16 vCPUs (Intel Xeon)."]}}